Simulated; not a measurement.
{"formula": "ZnFeF5·2H2O", "space_group": "Imma", "property": "dielectric response", "method": {"name": "r²SCAN+U (U = 2.5 eV on Fe) finite displacements for the vibrations and the Born charges, by forces and Berry phases, and HSE06 perturbation theory for the electronic permittivity, at 0 K, in its magnetic order and averaged over that order's domains", "program": "dft", "known_error": "In our tests of this method on magnetic insulators in which HSE06 gave a value, most of them with a U, the electronic permittivity was typically 5% from the measured one (12 crystals, whose mean errors reached 10%), and the static one typically 7% (15, many measured at room temperature, whose mean errors reached 21%), but no tested crystal was molecular or hydrogen-bonded."}, "notes": ["Perturbation theory here doesn't take r²SCAN with spin, so the electronic permittivity is HSE06's, on the same structure.", "Harmonic stretches of bonds to H lie several per cent above the real ones.", "Any group that turns in the real crystal, and would add to the static permittivity, is held here in one orientation.", "The indices and the reflectance, at normal incidence, hold well below the gap and above the vibrations, and the polarisability is by Clausius and Mossotti's relation. A single permittivity is a mean over directions, and the single index and the reflectance follow from the mean electronic permittivity. The principal indices are listed lowest first, and the birefringence is their spread.", "Tensors have x along a and y in the plane of a and b, and a Born tensor is that of the atom at its site's listed position, with a row for each direction of the field. An element's sites are numbered in the structure's order.", "The listed frequencies are harmonic, at Γ and transverse, with each degenerate set given once. Stability away from Γ wasn't calculated.", "The remaining notes are on the crystal's structure and ground state.", "A measured crystal that otherwise matches it is reported with a distortion to a lower symmetry, which the calculated one lacks.", "In our tests on five chlorides and bromides, the gap in r²SCAN with a U was up to 1.5 eV too narrow. We have tested no fluoride, whose gap may be several eV too narrow.", "r²SCAN+U can choose the wrong magnetic order, or give one to a crystal that really has none."], "values": {"static_permittivity": 7.87, "electronic_permittivity": 2.28, "ionic_permittivity": 5.59, "refractive_index": 1.51, "principal_refractive_indices": [1.499, 1.499, 1.528], "birefringence": 0.03, "reflectance_below_the_gap": 0.041, "electronic_polarisability_Å3_per_formula_unit": 9.3, "static_permittivity_tensor": [[6.39, 0, 0], [0, 9.92, 0], [0, 0, 7.3]], "electronic_permittivity_tensor": [[2.34, 0, 0], [0, 2.25, 0], [0, 0, 2.25]], "born_charges_e": [{"site": "Zn", "mean": 2.35, "tensor": [[2.38, 0, 0], [0, 2.38, 0], [0, 0.23, 2.3]]}, {"site": "Fe", "mean": 3.51, "tensor": [[3.67, 0, -0.04], [0, 3.65, 0], [0.17, 0, 3.2]]}, {"site": "O", "mean": -0.98, "tensor": [[-1.02, 0, 0], [0, -0.77, 0.06], [0, 0.12, -1.14]]}, {"site": "H", "mean": 0.54, "tensor": [[0.69, 0.09, -0.2], [0.14, 0.42, -0.05], [-0.31, -0.05, 0.53]]}, {"site": "F1", "mean": -1.24, "tensor": [[-2.33, 0, 0], [0, -0.69, 0], [0, 0, -0.69]]}, {"site": "F2", "mean": -1.21, "tensor": [[-1.11, -0.27, -0.03], [-0.27, -1.37, -0.55], [-0.07, -0.56, -1.16]]}], "infrared_active_frequencies_cm-1": [75, 91, 100, 112, 114, 134, 150, 153, 180, 180, 182, 242, 248, 267, 289, 301, 309, 350, 356, 408, 433, 442, 461, 466, 469, 500, 578, 658, 1653, 1688, 3571, 3578, 3629], "permittivity_that_each_adds": [0.17, 0.65, 0.11, 0.01, 0.06, 0.94, 0.8, 0.01, 0.09, 0.33, 0.05, 0.0, 0.33, 0.02, 0.09, 0.0, 0.31, 0.04, 0.43, 0.12, 0.07, 0.11, 0.21, 0.29, 0.13, 0.1, 0.04, 0.02, 0.01, 0.0, 0.0, 0.01, 0.02], "other_optical_frequencies_cm-1": [91, 104, 106, 136, 145, 151, 163, 170, 179, 198, 198, 206, 214, 216, 252, 256, 282, 298, 300, 335, 345, 396, 406, 406, 466, 469, 474, 532, 580, 603, 607, 637, 674, 720, 724, 1645, 1688, 3574, 3593, 3622, 3631, 3632], "highest_polar_longitudinal_frequency_cm-1": 3673}, "structure": {"cell": {"a": 7.489, "b": 10.811, "c": 6.45}, "sites": [["Zn", "4a", 0, 0, 0], ["Fe", "4c", 0.25, 0.25, 0.25], ["O", "8h", 0, 0.0565, 0.7012], ["H", "16j", 0.1044, 0.0836, 0.6239], ["F", "4e", 0, 0.25, 0.3334], ["F", "16j", 0.2058, 0.1233, 0.0451]], "relaxed_in": "r²SCAN+U (U = 2.5 eV on Fe)", "starting_structure": "a measured one from the Crystallography Open Database"}, "ground_state": {"method": "r²SCAN+U", "program": "dft", "energy_above_hull_meV_per_atom": 0, "magnetic_order": "antiferromagnetic"}, "notes_on_the_results": {"notes": ["Of the 5.59 that the ions add to the mean permittivity, 0.94 comes from the vibration at 134 cm⁻¹ (kinetic energy 53% Zn and 30% F), 0.80 from that at 150 cm⁻¹ (56% F and 43% Zn) and 0.65 from that at 91 cm⁻¹ (66% O and 20% Zn). The lowest vibration that adds 0.1 or more is at 75 cm⁻¹ (71% O, 14% Zn and 12% F), and adds 0.17. The polar vibrations' mean frequency, weighted by what each adds and taken over inverse squares, is 150 cm⁻¹.", "The lowest optical vibration's kinetic energy is 71% O, 14% Zn and 12% F, and the highest one's 92% H.", "The structure's symmetry forbids piezoelectricity.", "For comparison, the crystal was relaxed again and calculated wholly in PBEsol, with a U of 3.5 eV on Fe. Its volume there is 1.1% smaller. Its gap on the k-mesh is then 2.48 eV. That gives a mean electronic permittivity of 2.65 and a static one of 8.89, with the lowest vibration at 73 cm⁻¹. That relaxation, and any run in PBEsol with phonons or Berry phases, count in this record's times, but not in its values.", "The remaining notes are on the crystal's structure and ground state.", "The crystal's relaxation began in space group Imm2 with 26 atoms in the primitive cell, and ended within 0.03 Å of the higher symmetry of space group Imma."]}, "run_times": {"this_property": ["r²SCAN+U finite-difference Γ-point phonons with their ground state (26 atoms, 45 k-points, spin-polarised): 11 min on 16 vCPUs (AMD EPYC).", "r²SCAN+U single point with Berry-phase polarisation, 47 runs (26 atoms, 4×4×4 k-mesh, spin-polarised): 9 to 39 s each on 16 vCPUs, summing to 14 min.", "HSE06 single point (26 atoms, 16 k-points, spin-polarised): 32 s on 16 vCPUs (AMD EPYC).", "HSE06 DFPT permittivity and Born charges with their ground state (26 atoms, 16 k-points, further k-points of its own for the field's response, spin-polarised): 3.5 min on 32 vCPUs (AMD EPYC).", "PBEsol+U single point (26 atoms, 45 k-points, spin-polarised): 24 s on 4 vCPUs (AMD EPYC).", "PBEsol+U relaxation, 2 runs (26 atoms, spin-polarised): 24 s (45 k-points, 9 steps) and 26 s (144 k-points, 2 steps) on 16 vCPUs (AMD EPYC).", "PBEsol+U single point with band energies, 2 runs (26 atoms, 144 k-points, spin-polarised): 32 s (bands at 74 k-points) and 40 s (bands at 100 k-points) on 16 vCPUs (AMD EPYC).", "PBEsol+U DFPT Γ-point phonons, permittivity and Born charges with their ground state (26 atoms, 72 k-points, further k-points of its own for the field's response, spin-polarised): 2.8 min on 16 vCPUs (AMD EPYC).", "Together these used 10 vCPU-hours."]}}